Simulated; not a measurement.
{"property": "XPS core-level shifts at a defect", "host": "wurtzite AlN", "formula": "AlN", "space_group": "P6_3mc", "defect": "Ga on a site of Al next to Sc on a site of Al", "symbol": "Ga_Al–Sc_Al(0)", "charge": 0, "series": ["Core-level shifts of Ga in wurtzite AlN", "Core-level shifts of Sc in wurtzite AlN", "Core-level shifts of the host's atoms around a guest on a site of Al next to Sc on a site of Al in wurtzite AlN"], "method": "Every value is calculated by DFT, and not measured, in the plane-wave PAW program VASP 6.6.1. The cell has 160 sites, on a lattice from r²SCAN in our DFT code, with one mean-value k-point, a cutoff of 410 eV, a finer grid for the density than usual and the PAW files Al_GW, Ga_d_GW, N and Sc_sv. The start is the lowest state of this charge in an earlier search of many sites, shapes and spins, in r²SCAN and HSE06. Its relaxation is in the meta-GGA r²SCAN, as a closed shell. That state's bonds, charges and core levels are used to choose at most three atoms, within 5.5 Å of the defect. On that structure, r²SCAN, the screened hybrid HSE06 and the GGA PBEsol give each one's binding energy as the difference of two total energies (ΔSCF), without and with a whole core hole. Its electron leaves the cell, the valence electrons relax, and the atoms and the other core electrons are held. The hole has no spin, and there is no spin–orbit coupling. Such an energy holds a constant of the PAW file, so only its shift is given, from a reference in the same supercell. Our own code aligns each cell with the perfect one by its far atoms' core levels, and takes out the potential of a charged defect's images, as Kumagai and Oba's point charges (Phys. Rev. B 89, 195205) in the crystal's calculated static permittivity. Bader charges are from critic2, with the smooth valence density summed in the whole density's basins, so they can differ from all-electron ones. The warm-ups start from neutral atoms' density, which in a charged cell draws a harmless warning from VASP's mixer (BRMIX).", "definitions": "A positive shift is to a higher binding energy. It's that between two peaks of one sample, with one Fermi level, in the limit of few defects. A defect that moves the Fermi level also moves all the peaks together, which isn't counted. A charged defect's own potential is counted, with no screening by free carriers or by a nearby defect of the other sign. The initial-state part is from the Kohn–Sham core level in the ground state, and the screening part is the rest, which is negative where the electrons screen the hole better than at the reference. The final state is the one that an SCF with a closed shell reached, and there are no satellites, widths or intensities. Few atoms lie beside a dilute defect, so a shift doesn't show that its peak could be seen. A small v is a vacancy.", "lab_check": "This method missed its lab check, whose mark was a mean miss of 25%. On 36 shifts of a host's atom with one or two known bonds changed, r²SCAN's mean miss was 0.63 eV, or 56% of the measured shifts' mean size (59% in HSE06 and 52% in PBEsol). Of the 34 that were measured at 0.3 eV or more, it gave 33 the right sign and 1 almost no shift, but it gave the smaller shift of Si–H in silicon the wrong sign. All are lines of O, C, Si, Ge or As, so no metal's line was checked, and none was measured at a lone defect in a bulk crystal. They are of the same bond at a surface, at an interface or in a film, where its strain, screening and charge differ. Our shift was too large in 13 of the 14 where our defect was charged (mostly O–H), and too small in 15 of the 22 where it was neutral. On 6 shifts between two forms of a guest, mostly in heavily doped or implanted samples, r²SCAN's mean miss was 2.55 eV (89%), with every sign right. Most of that miss is from two shifts in SiO₂ between forms of opposite charge, which it made about 2.5 times too large.", "known_error": "In our tests in r²SCAN, a cell about twice as large moved 35 shifts at 16 charged defects by a mean 0.02 eV (1.5% of their mean size) and at most 0.08, and 12 shifts at 6 neutral ones by a mean 0.04 eV (6%) and at most 0.15, at a deep defect in silicon. A cutoff of 600 eV with harder PAW files for the light elements moved 20 shifts by a mean 0.01 eV (0.7%). Like atoms' core levels in the perfect cells differ by up to 0.04 eV, and mostly by under 0.01, so a shift of under 0.1 eV means little. Searching 61 defects again, with three times the random moves, found a lower state at 7 of their 183 stable charges (4%).", "lines": [{"line": "Ga 2p", "atom": "Ga1", "which": "the defect's own Ga", "neighbours_in_r²SCAN": "4 N at 1.93 to 1.95 Å", "Bader_charge_in_r²SCAN_e": 1.59, "against": "the line of Ga_Al(0) in the same crystal", "shift_eV": {"r²SCAN": -0.01, "HSE06": 0.0, "PBEsol": -0.01}, "agreement_between_methods": "The three methods agree that it's within 0.1 eV of zero. They span 0.01 eV.", "parts_in_r²SCAN_eV": {"initial_state": 0.02, "screening": -0.03}, "alignment_and_images_included_in_r²SCAN_eV": 0.01, "reference_sites_in_r²SCAN": [{"neighbours": "4 N at 1.94 to 1.95 Å", "Bader_charge_e": 1.6}]}, {"line": "Sc 2p", "atom": "Sc2", "which": "the defect's own Sc", "neighbours_in_r²SCAN": "4 N at 2.04 to 2.07 Å", "Bader_charge_in_r²SCAN_e": 1.86, "against": "the line of Sc_Al(0) in the same crystal", "shift_eV": {"r²SCAN": -0.03, "HSE06": -0.03, "PBEsol": -0.03}, "agreement_between_methods": "The three methods agree that it's within 0.1 eV of zero. They span 0.00 eV.", "parts_in_r²SCAN_eV": {"initial_state": -0.02, "screening": -0.01}, "alignment_and_images_included_in_r²SCAN_eV": 0.0, "reference_sites_in_r²SCAN": [{"neighbours": "4 N at 2.04 to 2.08 Å", "Bader_charge_e": 1.86}]}, {"line": "N 1s", "atom": "N3", "which": "the N whose bonds the defect changes most, or one of several such, which is on or near a site of its own, 1.9 Å from the nearest part of the defect", "neighbours_in_r²SCAN": "2 Al at 1.87 Å, 1 Ga at 1.93 Å and 1 Sc at 2.07 Å", "Bader_charge_in_r²SCAN_e": -2.07, "against": "the line of N in the perfect crystal", "shift_eV": {"r²SCAN": -0.21, "HSE06": -0.2, "PBEsol": -0.17}, "agreement_between_methods": "The three methods agree on the sign. They span 0.04 eV, or 21% of their mean size.", "parts_in_r²SCAN_eV": {"initial_state": 0.06, "screening": -0.27}, "alignment_and_images_included_in_r²SCAN_eV": 0.01, "reference_sites_in_r²SCAN": [{"neighbours": "4 Al at 1.89 to 1.90 Å", "Bader_charge_e": -2.41}]}], "structure_in_r²SCAN": {"shape": "One Ga lies on a 4-fold site of Al, with 4 N at 1.93 to 1.95 Å. One Sc lies on a 4-fold site of Al, with 4 N at 2.04 to 2.07 Å. Those two atoms are 3.16 Å apart.", "largest_force_eV_per_Å": 0.01, "triplet_above_the_closed_shell_at_this_structure_and_k_point_eV": 5.49, "nearest_and_most_shifted_atoms": {"columns": "atom, x, y and z (Å from the defect's middle), Bader charge (e), and initial-state shift (eV; Al 2p, Ga 2p, N 1s and Sc 2p) from its own site in the perfect crystal, or for one of the defect's own atoms from its reference", "rows": ["Ga1 0.782 0.454 1.294 +1.59 +0.02", "Sc2 -0.782 -0.453 -1.294 +1.86 -0.02", "N3 -0.831 -0.480 0.774 -2.07 +0.06", "N4 2.369 -0.477 0.659 -2.21 +0.21", "N5 0.772 2.293 0.659 -2.21 +0.21", "N6 0.776 0.449 3.244 -2.22 +0.16", "N7 -2.479 0.530 -1.864 -2.27 -0.27", "N8 0.918 0.532 -1.863 -2.27 -0.27", "N9 -0.783 -2.418 -1.864 -2.27 -0.27", "N10 -0.782 -0.452 -4.242 -2.41 +0.29", "Al11 -0.783 -2.292 -3.736 +2.41 -0.02", "Al12 0.810 0.468 -3.736 +2.41 -0.02", "Al13 -2.375 0.468 -3.736 +2.41 -0.02", "Al14 0.769 2.249 3.777 +2.41 -0.04", "Al15 2.331 -0.456 3.777 +2.41 -0.04", "Al16 -0.793 -0.457 3.763 +2.42 +0.01", "Al17 -0.783 -0.452 -6.173 +2.41 +0.17"]}, "references": {"Ga_Al(0)": "One Ga lies on a 4-fold site of Al, with 4 N at 1.94 to 1.95 Å.", "Sc_Al(0)": "One Sc lies on a 4-fold site of Al, with 4 N at 2.04 to 2.08 Å."}, "primitive_cell_Å": ["3.1071 0.0000 0.0000", "-1.5536 2.6908 0.0000", "0.0000 0.0000 4.9789"], "supercell_matrix": [[-4, 0, 0], [1, -2, 2], [2, 5, 0]], "nearest_image_Å": 12.4}, "run_times": ["r²SCAN relaxation in VASP, with core levels and a triplet's single point, 3 runs (160 atoms): 455 to 936 s each on 16 vCPUs (AMD EPYC).", "r²SCAN relaxation of the perfect cell in VASP, with core levels (160 atoms): 212 s on 16 vCPUs (AMD EPYC).", "r²SCAN single point in VASP, and its Bader charges in critic2, 4 runs (160 atoms): 325 to 478 s each on 16 vCPUs (AMD EPYC).", "r²SCAN single points without a core hole and with each, in VASP, from a semilocal warm-up, 4 runs (160 atoms): 349 to 989 s each on 16 vCPUs (AMD EPYC, Intel Xeon).", "HSE06 single point without a core hole, in VASP, from a semilocal warm-up, 4 runs (160 atoms): 470 to 705 s each on 16 vCPUs (AMD EPYC, Intel Xeon).", "HSE06 single point with a core hole, in VASP, from a semilocal warm-up, 6 runs (160 atoms): 332 to 779 s each on 16 vCPUs (AMD EPYC, Intel Xeon).", "PBEsol single points without a core hole and with each, in VASP, from a semilocal warm-up, 4 runs (160 atoms): 110 to 663 s each on 16 vCPUs (AMD EPYC, Intel Xeon).", "PBEsol single point without a core hole, in VASP, from a semilocal warm-up (160 atoms): 184 s on 16 vCPUs (AMD EPYC)."]}